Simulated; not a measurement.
{"step": "CH2NH* → CHNH* + H*", "face": "ZrSi₂(021)", "about": "Part of a network of reactions for the thermal atomic layer deposition of ZrSi2 on itself. The slab was cut from the crystal at rev-vdW-DF2's lattice (a = 3.698, b = 14.789, c = 3.674 Å), and is 8.9 Å thick, with its lowest 56% of atoms held and Si outermost. In rev-vdW-DF2 it had the lowest surface energy, by only 2.8%, of 36 endings of 9 low-index faces that aren't polar, each in its smallest cell, at chemical potentials midway between those of the film's equilibria with its two neighbouring solids. In rev-vdW-DF2's tests of this slab with Cl, CO and an adatom, a finer k-mesh than the energies' moved an energy of adsorption by up to 0.02 eV (1.3%), a wider cell (where the site was the same) by 0.03 eV (2.3%), and more held layers by 0.10 eV (7.1%), where the percentages are of those energies' mean size. By rev-vdW-DF2's static energies this ending would take up more Si even at the film's Si-poor limit, so a lone fragment here binds to a face that would probably be partly covered.", "method": "Plane-wave PAW DFT in our DFT code. rev-vdW-DF2 made the structures and vibrations, from starts that learned potentials proposed, and r²SCAN+rVV10, optB88-vdW and RPBE are single points on those structures. optB88-vdW is close kin to rev-vdW-DF2, so their agreement shows little, and RPBE has no dispersion, so it binds large fragments too weakly. A star marks what is adsorbed. Each fragment is alone in its cell on a clean face, where a film that grows is crowded and rough. Energies are electronic, with no zero-point energy unless they say so. The slab is Zr18Si36, with its lowest 30 atoms held, in a cell of 0.92 nm² by 25 Å, with a dipole correction. Its k-mesh is 2×2 shifted for structures and 3×3 for energies, which are extrapolated from a Gaussian smearing of 0.2 eV. Each energy had a search for lower electronic states. rev-vdW-DF2's also tested for a magnet, and the other methods have spin only where it found one. Wavenumbers are with the slab held still, so by the reduced mass the stretch of a bond to one of its atoms is too low, by up to about half where that atom is much the lighter. Reactants and products are each at their lowest found, and apart, from runs that aren't among those timed here. Free molecules and solids were relaxed in rev-vdW-DF2 too, in cells and meshes of their own, and each method has one cutoff for them and the slab. Atoms count as bonded within 1.22 times the sum of their covalent radii plus 0.1 Å, and hollows of different stacking aren't told apart.", "search": "The learned potential PET-MAD began 18 scans and 40 guesses with the bonds half made, and refined the lowest, which it also tried at 24 other places. Another learned potential climbed from 32 copies of the lowest tops. DFT tried 2 of the lowest paths, and a lower one may exist. Moves between sites and conformers are taken to be faster than the step. One calculator jumped between all these structures, which is the likely cause of any warning on its trajectory's energy.", "known_errors": ["Against 15 barriers of small molecules on Ru, Rh, Ir and NiAl, derived from measurements (three are those of functionals that match molecular beams, one of them RPBE), the mean absolute error was 0.41 eV (46% of the mean size) in rev-vdW-DF2, 0.50 (55%) in r²SCAN+rVV10, 0.35 (39%) in optB88-vdW and 0.16 (18%) in RPBE. On average rev-vdW-DF2 put the 7 from the gas 0.56 eV (77%) too low, the 5 splittings on the surface 0.29 eV (31%) too low and the 3 recombinations 0.28 eV (22%) too high. In rev-vdW-DF2, 29 differences between them of over 0.2 eV (0.87 on average) were 58% off, and 86% had the right sign. So rev-vdW-DF2 missed our pass mark (0.2 eV and 25%, with differences under 50% off and 85% right in sign). RPBE met it. Trends between faces are barely tested. No measured case had a halogen, a precursor or a large ligand, or was on Mo or a silicide.", "A random 162 steps were searched again on PET-MAD alone, about three times as hard and from another seed. In rev-vdW-DF2 its top was over 0.1 eV lower (about 14% of a typical barrier) in 24, and that much higher in 11. Only 10 of the lower ones were converged saddles that lead to the products, and those were at most 0.5 eV lower.", "As a test of the program alone, VASP made r²SCAN+rVV10 single points on the same structures for 1099 steps of smaller fragments without spin. Its barriers differed from our DFT code's by a mean 0.004 eV (0.6% of their mean size), and by at most 0.03."], "outcome": "The top is a saddle that was converged on DFT's forces, with a negative curvature along its mode. DFT relaxations from its two sides gave the structures before and after it. Those could stop at 0.05 eV/Å, so either may be a shelf and no true minimum.", "top_above_the_reactants_eV": {"rev-vdW-DF2": 0.9, "r²SCAN+rVV10": 1.03, "optB88-vdW": 0.98, "RPBE": 1.04, "range": "0.14 eV, 14% of their mean size (0.13 eV without RPBE)"}, "top_above_the_free_molecule_eV": {"rev-vdW-DF2": -1.05, "r²SCAN+rVV10": -1.12, "optB88-vdW": -0.93, "RPBE": -0.13, "range": "0.99 eV, 123% of their mean size (0.19 eV without RPBE)", "signs": "agree"}, "reaction_energy_eV": {"rev-vdW-DF2": -0.06, "r²SCAN+rVV10": -0.05, "optB88-vdW": -0.08, "RPBE": -0.08, "range": "0.03 eV, of values near zero (0.03 eV without RPBE)", "signs": "agree"}, "rates": {"about": "By transition-state theory, at kT/h over the highest in free energy of the top and the two sides, with no tunnelling, diffusion or count of equivalent paths. Where two fragments meet, a constant is per site, and is to be multiplied by both coverages. The adsorbate's atoms vibrate harmonically on a rigid slab, with imaginary modes and those under 50 cm⁻¹ raised to that, which understates the entropy of what is loosely bound.", "°C": [200, 300, 400], "forward": {"rev-vdW-DF2_zero_point_change_to_the_top_eV": -0.19, "rev-vdW-DF2_prefactor_over_the_top_at_300_°C_per_s": "8.8e+12", "log10_rate_constant_per_s": {"rev-vdW-DF2": [5.3, 6.7, 7.7], "r²SCAN+rVV10": [3.9, 5.5, 6.7], "optB88-vdW": [4.4, 6.0, 7.1], "RPBE": [3.8, 5.4, 6.6], "range": [1.5, 1.3, 1.1], "range_without_RPBE": [1.4, 1.2, 1.0]}}, "backward": {"rev-vdW-DF2_zero_point_change_to_the_top_eV": -0.06, "rev-vdW-DF2_prefactor_over_the_top_at_300_°C_per_s": "2.7e+12", "log10_rate_constant_per_s": {"rev-vdW-DF2": [2.8, 4.5, 5.7], "r²SCAN+rVV10": [1.5, 3.4, 4.8], "optB88-vdW": [1.8, 3.7, 5.0], "RPBE": [1.1, 3.1, 4.5], "range": [1.7, 1.4, 1.2], "range_without_RPBE": [1.3, 1.1, 0.9]}}, "from_the_gas": {"about": "Of an ideal gas that is trapped at every collision, and then either leaves or takes this step, on 15 sites a nm².", "collisions_per_site_and_s_at_10_Pa": [15000.0, 14000.0, 13000.0], "log10_chance_per_collision": {"rev-vdW-DF2": [0.0, 0.0, 0.0], "r²SCAN+rVV10": [0.0, 0.0, 0.0], "optB88-vdW": [0.0, 0.0, 0.0], "RPBE": [-2.5, -2.9, -3.1], "range": [2.5, 2.9, 3.1], "range_without_RPBE": [0.0, 0.0, 0.0]}}}, "in_rev-vdW-DF2": {"apart": {"CH2NH*": "C to 1 Si; N to 1 Si and 1 Zr", "CHNH*": "C to 1 Si; N to 1 Zr", "H*": "H to 1 Si and 1 Zr"}, "along_the_path": {"before": {"eV_against_the_top_on_the_structures_mesh": -0.85, "parting_C1–H2_Å": 1.09, "bonded": "C to 1 Zr; N to 1 Si and 1 Zr"}, "top": {"eV_against_the_top_on_the_structures_mesh": 0.0, "parting_C1–H2_Å": 1.59, "bonded": "C to 2 Zr; H to 1 Si and 1 Zr; N to 1 Si and 1 Zr"}, "after": {"eV_against_the_top_on_the_structures_mesh": -0.39, "parting_C1–H2_Å": 2.6, "bonded": "C to 1 Si and 2 Zr; H to 1 Si and 1 Zr; N to 1 Si and 1 Zr"}}, "at_the_top": {"bonds_to_the_slab_Å": {"C1–Zr(s)": [2.49, 2.49], "H2–Si(s)": [1.77], "H2–Zr(s)": [2.11], "N4–Si(s)": [1.87], "N4–Zr(s)": [2.33]}, "own_bonds_Å": {"C1–H3": 1.1, "C1–N4": 1.44, "N4–H5": 1.02}, "bader_charge_e": -1.41, "bader_charges_e": {"C1": -0.17, "H2": -0.25, "H3": 0.05, "N4": -1.42, "H5": 0.39}, "work_function_eV": {"clean": 4.95, "with_it": 4.21}, "d_band_centre_of_the_bonded_atoms_when_clean_eV": 1.31, "largest_move_of_a_slab_atom_Å": 0.2, "wavenumbers_cm-1": "966i 243 262 383 418 531 676 766 936 1022 1160 1192 1297 2961 3373", "structure_Å": "C1 0.00 0.00 0.64; H2 1.50 0.47 0.44; H3 -0.24 0.38 1.64; N4 0.08 -1.43 0.68; H5 -0.26 -1.85 1.55; Zr(s) -1.38 -1.12 -1.11; Zr(s) 0.66 1.74 -1.02; Si(s) 2.98 0.31 -0.54; Si(s) 0.95 -2.57 -0.52"}}, "notes": ["No barrier was sought between the gas and its adsorbed state."], "run_times": ["a search for a fragment's poses with the learned potential PET-MAD (59 atoms): 266 s on 16 vCPUs (Intel Xeon).", "a search for a step's saddles with the learned potential PET-MAD (59 atoms): 703 s on 16 vCPUs (AMD EPYC).", "rev-vdW-DF2 search for a saddle and its ends in our DFT code, with the learned potential PET-MAD choosing the steps (59 atoms): 282 s on 16 vCPUs (AMD EPYC).", "rev-vdW-DF2 relaxation of a slab in our DFT code (54 atoms): 18 s on 16 vCPUs (AMD EPYC).", "rev-vdW-DF2 single point on a slab in our DFT code, with a search for lower electronic states, 3 runs (54 to 59 atoms): 11 to 259 s each on 16 vCPUs (AMD EPYC, Intel Xeon).", "r²SCAN+rVV10 single point on a slab in our DFT code, with a search for lower electronic states, 2 runs (54 to 59 atoms): 66 to 105 s each on 16 vCPUs (AMD EPYC, Intel Xeon).", "optB88-vdW single point on a slab in our DFT code, with a search for lower electronic states, 2 runs (54 to 59 atoms): 45 to 50 s each on 16 vCPUs (Intel Xeon).", "RPBE single point on a slab in our DFT code, with a search for lower electronic states, 2 runs (54 to 59 atoms): 16 to 39 s each on 16 vCPUs (AMD EPYC, Intel Xeon).", "searches for saddles and their ends with a learned potential, and not DFT (59 atoms): 18 s on one shared H100.", "rev-vdW-DF2 force constants of an adsorbate by finite differences in our DFT code (59 atoms): 198 s on 16 vCPUs (AMD EPYC)."]}